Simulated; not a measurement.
{"formula": "SrGdCuTe2S", "space_group": "Cmcm", "property": "band gap", "method": {"name": "HSE06, without phonons or spin–orbit coupling, but for the values that name the coupling", "program": "dft", "known_error": "In our tests on 80 compounds of Cu or Ag, HSE06 missed the measured gap by 0.35 eV on average, and was usually too narrow."}, "notes": ["That is with the moments along c, and is only an estimate, since a magnet's band edges may be other states in the two methods.", "Coordinates of k are in the reciprocal axes of the conventional cell.", "The remaining notes are on the crystal's structure and ground state.", "r²SCAN+rVV10 can choose the wrong magnetic order, or give one to a crystal that really has none."], "caution": "The crystal's structure or ground state is in some doubt; see the notes after the results.", "values": {"band_gap_eV": 1.14, "gap_type": "indirect", "valence_top_at": "Γ", "conduction_bottom_at": "zone-boundary point k = (0, 1, 0)", "least_direct_gap_eV": 1.68, "least_direct_gap_at": "Γ", "band_gap_with_spin_orbit_eV": 0.98}, "structure": {"cell": {"a": 4.206, "b": 14.262, "c": 10.553}, "sites": [["Sr", "4c", 0, 0.2798, 0.25], ["Gd", "4a", 0, 0, 0], ["Cu", "4c", 0, 0.5218, 0.25], ["Te", "8f", 0, 0.3527, 0.5674], ["S", "4c", 0, 0.9357, 0.25]], "relaxed_in": "r²SCAN+rVV10", "starting_structure": "a calculated one from the Open Quantum Materials Database"}, "ground_state": {"method": "r²SCAN+rVV10", "program": "dft", "energy_above_hull_meV_per_atom": 27, "band_gap_eV": 0.75, "band_gap_with_spin_orbit_eV": 0.59, "magnetic_order": "antiferromagnetic", "kind_of_order_is_decided_in_this_method": false}, "notes_on_the_results": {"notes": ["The gap with spin–orbit coupling is HSE06's, less the 0.16 eV that the coupling takes from the gap in r²SCAN+rVV10 on this structure.", "The remaining notes are on the crystal's structure and ground state.", "The magnetic order is undecided, since the lowest states are too close to rank with confidence.", "The gap depends on the order: in r²SCAN+rVV10 and on the same k-points, another state, with a net moment of 7.0 μB per formula unit, has a gap that is 0.18 eV narrower."]}, "run_times": {"this_property": ["HSE06 single point with band energies (12 atoms, 24 k-points, bands at 3 k-points, spin-polarised): 90 s on 16 vCPUs (Intel Xeon).", "PBEsol+U single point (12 atoms, 10 k-points, spin-polarised): 20 s on 4 vCPUs (Intel Xeon).", "HSE06 single point (12 atoms, 24 k-points, spin-polarised): 57 s on 16 vCPUs (Intel Xeon).", "Together these used 41 vCPU-minutes."]}}